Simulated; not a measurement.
{"step": "Cu(hfac)(vtms)* → Cu(CF3C(O)CC(CF3)O)(vtms)* + H*", "covered_by": "Cu*, 40 in the cell, or 21.9 a nm²", "abbreviations": {"vtms": "vinyltrimethylsilane, SiC5H12", "hfac": "hexafluoroacetylacetonate, C5HO2F6"}, "face": "θ-CuAl₂(001)", "about": "Part of a network of reactions for the thermal atomic layer deposition of CuAl2 on itself. The slab was cut from the crystal at rev-vdW-DF2's lattice (a = 6.044, c = 4.870 Å), and is 7.1 Å thick, with its lowest 55% of atoms held and Al outermost. In rev-vdW-DF2 it had the lowest surface energy of 29 endings of 9 low-index faces that aren't polar, each in its smallest cell, at chemical potentials midway between those of the film's equilibria with its two neighbouring solids. In rev-vdW-DF2's tests of this slab with Cl, CO and an adatom, a finer k-mesh than the energies' moved an energy of adsorption by up to 0.07 eV (5.8%), a wider cell (where the site was the same) by 0.02 eV (1.8%), and more held layers by 0.10 eV (8.0%), where the percentages are of those energies' mean size. The film is taken to be this form of the crystal, though it may grow in another, or be amorphous.", "method": "Plane-wave PAW DFT in our DFT code. rev-vdW-DF2 made the structures and vibrations, from starts that learned potentials proposed, and r²SCAN+rVV10, optB88-vdW and RPBE are single points on those structures. optB88-vdW is close kin to rev-vdW-DF2, so their agreement shows little. RPBE has no dispersion, so it binds large fragments too weakly, to the slab and to each other. A star marks what is adsorbed. Energies are electronic, with no zero-point energy unless they say so. PET-MAD ran with D3 dispersion. The slab is Al80Cu30, with its lowest 60 atoms held, in a cell of 1.83 nm² by 30 Å, with a dipole correction. Its k-mesh is 2×2 shifted for structures and 3×3 for energies, which are extrapolated from a Gaussian smearing of 0.2 eV. Each energy had a search for lower electronic states. rev-vdW-DF2's also tested for a magnet, and the other methods have spin only where it found one. In a bond or a structure the slab's atoms are marked (s) and the layer's (l), and z is from the slab's highest atom under the layer alone. Atoms count as bonded within 1.22 times the sum of their covalent radii plus 0.1 Å, and hollows of different stacking aren't told apart. Wavenumbers are with the slab held still, so by the reduced mass the stretch of a bond to one of its atoms is too low, by up to about half where that atom is much the lighter. The layer is held still too, so the stretch of a heavy atom's bond to one of its light atoms can be several times too low. The layer serves as the surface. Its atoms stay near their places in the lowest arrangement found in which all touch the slab, and none of the slab's moves by over about 1.8 Å. Each energy is taken against that layer alone. Whatever the equation names is added to the whole layer. Whether such a layer would form, or last at a process's temperature, isn't tested here. Each reactant and product is at its lowest found, in a cell of its own with the whole layer.", "the_layer_alone_in_rev-vdW-DF2": {"copies_by_their_bonds": {"Cu to 1 Al": 15, "Cu to 4 Al": 12, "Cu to 6 Al and 2 Cu": 3, "Cu to 2 Al": 3, "Cu to 3 Al and 1 Cu": 2, "Cu to 3 Al": 2, "Cu to 7 Al and 2 Cu": 1, "Cu to 6 Al and 1 Cu": 1, "Cu to 6 Al": 1}, "contacts_of_bonding_length_between_copies": {"Cu–Cu": 100}, "it_rebuilds_the_face": "It moves atoms of the slab by up to about 1.6 Å."}, "search": "The learned potential PET-MAD began 18 scans and 40 guesses with the bonds half made, and refined the lowest. DFT tried 2 of its lowest paths, and a lower one may exist. Moves between sites are taken to be faster than the step.", "known_errors": ["Against 15 barriers of small molecules on Ru, Rh, Ir and NiAl, derived from measurements (three are those of functionals that match molecular beams, one of them RPBE), the mean absolute error was 0.41 eV (46% of the mean size) in rev-vdW-DF2, 0.50 (55%) in r²SCAN+rVV10, 0.35 (39%) in optB88-vdW and 0.16 (18%) in RPBE. On average rev-vdW-DF2 put the 7 from the gas 0.56 eV (77%) too low, the 5 splittings on the surface 0.29 eV (31%) too low and the 3 recombinations 0.28 eV (22%) too high. In rev-vdW-DF2, 29 differences between them of over 0.2 eV (0.87 on average) were 58% off, and 86% had the right sign. So rev-vdW-DF2 missed our pass mark (0.2 eV and 25%, with differences under 50% off and 85% right in sign). RPBE met it. Trends between faces are barely tested. No measured case had a halogen, a precursor or a large ligand, or was on Mo or a silicide.", "In all 26 whole reactions that were checked against tabulated enthalpies (of metal halides, carbonyls and RuO₄), all four methods put the way from the gaseous precursor to the film too far uphill, by a mean 1.6 to 1.9 eV a molecule (47% to 57% of the mean size). Their spread doesn't show this error, and how it's shared among the steps is unknown.", "That check is of clean faces. Among spectators only two values were checked, water's binding among O on Ru and CO's barrier to burning among O on Rh (with 0.44 of a layer, against the measured 0.5), and the mean absolute error was 0.18 eV (20% of the mean size) in rev-vdW-DF2, 0.33 (37%) in r²SCAN+rVV10, 0.18 (21%) in optB88-vdW and 0.27 (30%) in RPBE. These are too few for a pass.", "A lower arrangement may exist. A fragment that is no step's reactant has seldom had such a start.", "Of 161 random states and tops on covered faces, a search twice as long from another seed found one lower by over 0.1 eV for 29 (18%), by 1.12 eV at most, and only a higher one for 25. It found one for 1 of the 2 that had none.", "In 14 random cases with no spin in the narrower cells, VASP's r²SCAN+rVV10 gave the saddles' heights over their two ends within 0.008 eV of this program's on average (1.0% of their mean size), and 0.04 eV at worst."], "outcome": "The top is a saddle that was converged on DFT's forces, with a negative curvature along its mode. DFT relaxations from its two sides gave the structures before and after it. Those could stop at 0.05 eV/Å, so either may be a shelf and no true minimum.", "top_above_the_reactants_eV": {"covered": {"rev-vdW-DF2": 1.71, "r²SCAN+rVV10": 1.77, "optB88-vdW": 1.86, "RPBE": 1.75, "range": "0.15 eV, 8% of their mean size (0.15 eV without RPBE)"}, "clean": {"rev-vdW-DF2": 1.68, "r²SCAN+rVV10": 1.69, "optB88-vdW": 1.69, "RPBE": 2.16}}, "top_above_the_free_molecule_eV": {"covered": {"r²SCAN+rVV10": -1.15, "optB88-vdW": -0.47, "RPBE": 1.99, "signs": "differ, but only by RPBE's"}, "clean": {"rev-vdW-DF2": -1.67, "r²SCAN+rVV10": -1.86, "optB88-vdW": -2.0, "RPBE": 0.92}}, "rise_of_the_top_from_the_clean_face_eV": {"rev-vdW-DF2": 1.28, "r²SCAN+rVV10": 0.71, "optB88-vdW": 1.52, "RPBE": 1.07, "range": "0.81 eV, 71% of their mean size (0.81 eV without RPBE)", "signs": "agree"}, "rates": {"about": "By transition-state theory, at kT/h over the highest in free energy of the top and the two sides, with no tunnelling, diffusion or count of equivalent paths. Where two fragments meet, a constant is per site, and is to be multiplied by both coverages. The adsorbate's atoms vibrate harmonically on a rigid slab, with imaginary modes and those under 50 cm⁻¹ raised to that, which understates the entropy of what is loosely bound. They leave out the layer's own vibrations and the entropy of its arrangements. The products apart have no energy here, so no rise to them is counted.", "°C": [200, 300, 400], "forward": {"rev-vdW-DF2_zero_point_change_to_the_top_eV": -0.17, "rev-vdW-DF2_prefactor_over_the_top_at_300_°C_per_s": "3.4e+12", "log10_rate_constant_per_s": {"rev-vdW-DF2": [-4.0, -1.0, 1.0], "r²SCAN+rVV10": [-4.6, -1.6, 0.6], "optB88-vdW": [-5.5, -2.3, -0.1], "RPBE": [-4.4, -1.4, 0.7], "range": [1.5, 1.3, 1.1], "range_without_RPBE": [1.5, 1.3, 1.1]}}, "from_the_gas": {"about": "Of an ideal gas that is trapped at every collision, and then either leaves or takes this step, on 15 sites a nm².", "collisions_per_site_and_s_at_10_Pa": [4200.0, 3800.0, 3500.0], "log10_chance_per_collision": {"rev-vdW-DF2": [-0.2, -0.7, -1.2], "r²SCAN+rVV10": [0.0, 0.0, 0.0], "optB88-vdW": [0.0, -0.2, -0.6], "RPBE": [-25.0, -21.4, -18.9], "range": [25.0, 21.4, 18.9], "range_without_RPBE": [0.2, 0.7, 1.2]}}}, "in_rev-vdW-DF2": {"apart": {"Cu(hfac)(vtms)*": "Cu to 4 Cu; O to 1 Cu; C to 1 Cu"}, "along_the_path": {"before": {"eV_against_the_top_on_the_structures_mesh": -0.97, "parting_C22–H23_Å": 1.12, "bonded": "Cu to 5 Cu; C to 1 Cu; O to 1 Cu"}, "top": {"eV_against_the_top_on_the_structures_mesh": 0.0, "parting_C22–H23_Å": 1.43, "bonded": "Cu to 5 Cu; C to 2 Cu; H to 2 Cu; O to 1 Cu"}, "after": {"eV_against_the_top_on_the_structures_mesh": -1.09, "parting_C22–H23_Å": 2.93, "bonded": "Cu to 5 Cu; C to 2 Cu; H to 3 Cu; O to 1 Cu"}}, "at_the_top": {"bonds_to_the_slab_Å": {"Cu1–Cu(l)": [2.54, 2.54, 2.55, 2.57, 2.75], "C22–Cu(l)": [2.17, 2.21], "H23–Cu(l)": [1.69, 1.72], "O25–Cu(l)": [1.97]}, "own_bonds_Å": {"Cu1–C2": 2.16, "Cu1–C5": 2.21, "C2–C5": 1.38, "C5–Si7": 1.9, "Si7–C8": 1.88, "Si7–C12": 1.87, "Si7–C16": 1.88, "Cu1–O20": 2.08, "O20–C21": 1.27, "C21–C22": 1.45, "C22–C24": 1.41, "C24–O25": 1.27, "C24–C26": 1.54, "C26–F27": 1.35, "C26–F28": 1.35, "C26–F29": 1.35, "C21–C30": 1.55, "C30–F31": 1.36, "C30–F32": 1.35, "C30–F33": 1.35}, "bader_charge_e": -0.76, "bader_charges_e": {"Cu1": 0.36, "C2": -0.11, "C5": -0.72, "Si7": 2.79, "C8": -0.7, "C12": -0.73, "C16": -0.73, "O20": -1.09, "C21": 0.83, "C22": -0.32, "C24": 0.84, "O25": -1.11, "C26": 1.75, "F27": -0.63, "F28": -0.62, "F29": -0.62, "C30": 1.74, "F31": -0.64, "F32": -0.62, "F33": -0.64}, "work_function_eV": {"the_layer_alone": 4.74, "with_it": 4.76}, "wavenumbers_cm-1": "863i 18i 26 35 40 40 46 53 64 68 76 86 89 104 114 125 133 138 143 148 157 162 169 172 174 199 204 225 239 262 271 278 297 328 363 364 432 458 460 495 497 536 559 574 604 608 637 660 678 678 684 685 701 734 738 750 825 831 833 840 922 927 948 1013 1034 1061 1082 1114 1120 1140 1209 1215 1235 1240 1250 1272 1326 1345 1378 1392 1397 1405 1410 1414 1421 1453 1494 2875 2896 2929 2941 2964 2999 3006 3010 3012 3015 3020 3104", "structure_Å": "Cu1 0.00 0.00 3.56; C2 0.66 0.99 5.36; H3 1.61 1.49 5.12; H4 0.73 0.13 6.03; C5 -0.56 1.55 5.04; H6 -0.53 2.54 4.55; Si7 -2.19 1.07 5.89; C8 -2.09 1.85 7.59; H9 -1.95 2.94 7.53; H10 -3.01 1.66 8.16; H11 -1.25 1.44 8.17; C12 -2.34 -0.80 6.03; H13 -1.48 -1.25 6.53; H14 -3.24 -1.05 6.62; H15 -2.45 -1.27 5.04; C16 -3.64 1.81 4.95; H17 -3.81 1.31 3.98; H18 -4.57 1.68 5.53; H19 -3.50 2.88 4.76; O20 0.50 -1.84 4.38; C21 1.71 -2.17 4.55; C22 2.84 -1.44 4.01; H23 3.46 -1.43 2.71; C24 3.83 -0.67 4.65; O25 4.68 0.08 4.08; C26 3.95 -0.58 6.19; F27 2.87 -1.08 6.83; F28 5.03 -1.28 6.61; F29 4.10 0.70 6.58; C30 1.87 -3.41 5.47; F31 1.27 -4.50 4.92; F32 1.28 -3.20 6.66; F33 3.17 -3.73 5.69; Cu(l) 0.20 2.24 2.36; Cu(l) -2.05 0.87 2.35; Cu(l) 0.03 0.16 1.01; Cu(l) -1.61 -1.54 1.94; Cu(l) 2.15 -0.41 2.23; Cu(l) 3.09 -3.06 2.53; Cu(l) 4.57 0.80 2.25"}}, "notes": ["Cu(hfac)(vtms)* is bound differently on the clean face (Cu to 3 Al; O to 1 Al (×2); C to 1 Al), so the two faces' values are of unlike states.", "In RPBE the reactant lies above the free molecule at this structure, so barriers and rates from that state mean little there."], "doubts": ["Some of these results are doubtful; see the notes after them."], "notes_on_the_results": {"doubts": ["Cu(hfac)(vtms)* moves distant atoms of the slab or the layer by up to 0.88 Å, so its energy may include a change of the face itself.", "On PET-MAD 22 of 112 starts of Cu(hfac)(vtms)* broke up, so it may split as it lands. Its state is only the lowest that stayed whole.", "On PET-MAD 40 of 112 starts of Cu(hfac)(vtms)* on the clean face broke up, so it may split as it lands. Its state is only the lowest that stayed whole.", "The top moves distant atoms of the slab or the layer by up to 0.8 Å, so its energy may include a change of the face itself.", "The layer itself may not last. In rev-vdW-DF2 a structure of it in which one of the slab's atoms left its site lay 0.98 eV lower, and was set aside."]}, "run_times": ["a search for a fragment's layers with the learned potential PET-MAD (153 atoms): 6,309 s on 16 vCPUs (AMD EPYC).", "anneals by molecular dynamics, and relaxations with a learned potential, and not DFT (150 atoms): 49 s on one shared H100.", "relaxations with a learned potential, and not DFT (150 atoms): 2 s on one shared H100.", "rev-vdW-DF2 relaxation of a slab in our DFT code, 5 runs (150 atoms): 127 to 1,062 s each on 16 vCPUs (AMD EPYC, Intel Xeon).", "a run of our DFT code that needed more memory, 3 runs (150 to 183 atoms): 396 to 433 s each on 16 vCPUs (AMD EPYC, Intel Xeon).", "rev-vdW-DF2 single point on a slab in our DFT code, with a search for lower electronic states, 3 runs (150 to 183 atoms): 284 to 396 s each on 32 vCPUs (AMD EPYC, Intel Xeon).", "a search for a fragment's poses with the learned potential PET-MAD (183 atoms): 3,683 s on 16 vCPUs (AMD EPYC).", "a search for a step's saddles with the learned potential PET-MAD (183 atoms): 2,831 s on 16 vCPUs (Intel Xeon).", "rev-vdW-DF2 search for a saddle and its ends in our DFT code, with the learned potential PET-MAD choosing the steps, 2 runs (183 atoms): 9,245 to 9,900 s each on 16 vCPUs (Intel Xeon).", "r²SCAN+rVV10 single point on a slab in our DFT code, with a search for lower electronic states, 2 runs (150 to 183 atoms): 914 to 1,049 s each on 16 vCPUs (Intel Xeon).", "optB88-vdW single point on a slab in our DFT code, with a search for lower electronic states, 2 runs (150 to 183 atoms): 149 to 328 s each on 16 vCPUs (AMD EPYC, Intel Xeon).", "RPBE single point on a slab in our DFT code, with a search for lower electronic states, 2 runs (150 to 183 atoms): 150 to 271 s each on 16 vCPUs (AMD EPYC, Intel Xeon).", "rev-vdW-DF2 single point on a slab in our DFT code, with a search for lower electronic states (150 atoms): 217 s on 16 vCPUs (Intel Xeon).", "rev-vdW-DF2 relaxation of a held top in our DFT code, with the learned potential PET-MAD choosing the steps (183 atoms): 261 s on 16 vCPUs (AMD EPYC).", "rev-vdW-DF2 force constants of an adsorbate by finite differences in our DFT code, 6 runs (183 atoms): 1,561 to 4,465 s each on 16 vCPUs (AMD EPYC, Intel Xeon)."]}